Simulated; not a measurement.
{"formula": "Al2Mo3O12", "space_group": "Pbcn", "property": "orbital make-up of the electronic states", "method": {"name": "r²SCAN, with Löwdin's projections of the states", "program": "our DFT code", "known_error": "In our tests on 61 crystals, our DFT code and VASP agreed within 0.05 eV on a centre and 1 point on a share nine times in ten, but another choice of orbitals often changes a share by 10 to 60% of itself, and typically moves a centre by 0.1 eV, or by 0.3 for an early metal's d and 0.7 for a metal's p."}, "notes": ["Our DFT code projects the states on free atoms' orbitals, made orthogonal by Löwdin's method, and our own script averages over energy, so counts and shares are approximate.", "A shell's centre is the mean energy of the middle 80% of its filled states, over all its element's atoms, and its marks are the means around their 10% and 90% points. Its count includes its share of the bonds, so a formally empty shell has one too.", "What a shell has below the lowest energy that is counted, as in the 2s bands of N, O and F, is left out, so its count can be short.", "Energies are from the valence-band top, and states are counted down to −12 eV. A shell may have gaps between its marks, so its centre is a mean and needn't be a level. Weight in a distant band can pull a mark far out, and the centre too.", "The shares of the highest filled and the lowest empty state are means over any states that are degenerate with them. Those within 0.3 eV can differ, since a flatter band nearby can outweigh that state.", "The rest of the states lies in shells that aren't named, such as most elements' outer s, or in no orbital, as between the atoms. Most metals' empty p shells aren't projected on, so their neighbours' counts and shares take in part of that weight.", "The remaining notes are on the crystal's structure and ground state.", "In a wide-gap oxide of Ti, V, Nb, Ta, Mo or W, the gap in r²SCAN is typically 0 to 15% below the measured edge of absorption, by our tests."], "structure": {"cell": {"a": 12.54, "b": 9.047, "c": 9.129}, "sites": [["Al", "8d", 0.1195, 0.2502, 0.0356], ["Mo", "4c", 0, 0.5242, 0.25], ["Mo", "8d", 0.1452, 0.1019, 0.3799], ["O", "8d", 0.0207, 0.1795, 0.4239], ["O", "8d", 0.0628, 0.3652, 0.8826], ["O", "8d", 0.0965, 0.4101, 0.1667], ["O", "8d", 0.1401, 0.0907, 0.9069], ["O", "8d", 0.1723, 0.1365, 0.1935], ["O", "8d", 0.2439, 0.1802, 0.4929]], "relaxed_in": "r²SCAN", "starting_structure": "a calculated one from the Materials Project"}, "values": {"filled_shells": {"Al 3p": {"electrons_per_atom": 0.6, "centre_eV": -4.35, "lower_mark_eV": -5.0, "upper_mark_eV": -2.0}, "Mo 4d": {"electrons_per_atom": 3.4, "centre_eV": -3.84, "lower_mark_eV": -5.2, "upper_mark_eV": -2.4}, "O 2p": {"electrons_per_atom": 4.8, "centre_eV": -2.19, "lower_mark_eV": -4.8, "upper_mark_eV": -0.4}}, "shares_within_0.3_eV_of_the_valence_band_top_percent": {"O 2p": 98, "Mo 4d": 1, "the rest": 1}, "shares_within_0.3_eV_of_the_conduction_band_bottom_percent": {"Mo 4d": 57, "O 2p": 34, "Al 3p": 2, "the rest": 7}, "shares_of_the_highest_filled_state_percent": {"O 2p": 99, "the rest": 1}, "shares_of_the_lowest_empty_state_percent": {"Mo 4d": 58, "O 2p": 32, "Al 3p": 2, "the rest": 7}}, "ground_state": {"method": "r²SCAN", "program": "our DFT code", "energy_above_hull_meV_per_atom": 0, "magnetic_order": "none"}, "run_times": {"this_property": ["Our DFT code, r²SCAN single point with density of states (68 atoms, 3×3×3 k-mesh, 180-point k-mesh for the density of states): 4.0 min on 16 vCPUs (Intel Xeon)."]}}